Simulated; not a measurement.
{"material": "amorphous Ba₀.₆Si₀.₄O₁.₂N₀.₁₃ on GaSb", "family": "amorphous insulators on silicon, germanium and other cubic channels", "design": {"channel": "GaSb", "host": "Ba", "guest": "Si", "share": 0.4, "nitrogen": 0.1}, "what": "one cell of amorphous Ba₀.₆Si₀.₄O₁.₂N₀.₁₃", "formula": "Ba27N6O54Si18", "method": "Quenched from the melt with the learned potential PET-MAD, which also gave the vibrations, and relaxed with its cell in r²SCAN (our DFT code). The gap with vibrations is from one snapshot, so its difference from the gap at rest is noisy. A gap is at Γ. It passes over one filled level for every 20 anions, and up to as many empty ones that are spread over fewer than ten atoms. The optical permittivity is from r²SCAN in VASP.", "check_against_measurements": {"summary": "This method failed its check, against internal photoemission from one group on 12 channels and photoemission from seven groups on silicon. Between channels, a change in the insulator's conduction edge over the channel's valence edge was 0.68 eV off (root mean square), where 0.5 was allowed and predicting no change gives 0.70. A change of insulator was 0.69 eV off for electrons, against 0.64, and 0.87 for holes, against 0.92. Without silica, both were about twice as far off as predicting no change. Against internal photoemission, the conduction edges of insulators other than silica lay 0.5 eV too low on silicon, on average, and 0.5 eV too high on germanium. Barriers for holes were 0.7 eV too high on average, and Al₂O₃'s and HfO₂'s on silicon 0.9 to 2.3 eV too high. Nine of the alloy channels weren't compared, SiGe among them. The channel's gap, which the barrier for electrons subtracts, is unchecked, as are the density, the permittivity and the bonds.", "properties": {}}, "caveats": ["By our own rule, a cell is partly crystallised if its cations' strongest Bragg peak is over half a perfect crystal's. Glassy ones have 0.15 to 0.4 of it, and some lie between.", "The hybrid's gaps of these glasses can miss those of real films by about 2 eV either way. Silica's is 9.9 eV against a measured 8.9 (Afanas'ev and Stesmans, 2000)."], "quench_ps": 13.8, "partly_crystallised": false, "density_g_cm3": 4.582, "optical_permittivity_zz": 3.109, "gap_ev": {"r2scan": 2.702, "hse06": 3.473, "dielectric_dependent_pbe0": 4.745, "dielectric_dependent_pbe0_with_vibrations": 4.901}, "cations": {"Ba": {"anions_around": 6.407, "median_bond_angstrom": 2.751}, "Si": {"anions_around": 4.0, "median_bond_angstrom": 1.649}}, "largest_force_left_ev_angstrom": 0.04, "structure_from_learned_potential": {"lattice_angstrom": [[12.449, 0.0, 0.0], [0.0, 12.449, 0.0], [0.0, 0.0, 12.449]], "sites_fractional": [["O", 0.7307, 0.3836, 0.4277], ["Ba", 0.0239, 0.4031, 0.1674], ["Ba", 0.5635, 0.3084, 0.3045], ["Si", 0.5057, 0.8014, 0.7915], ["Ba", 0.7911, 0.2278, 0.1385], ["Ba", 0.9374, 0.3909, 0.8531], ["O", 0.879, 0.9655, 0.5576], ["O", 0.1891, 0.2872, 0.1321], ["O", 0.3761, 0.8253, 0.7665], ["N", 0.4232, 0.2366, 0.4684], ["O", 0.1975, 0.2569, 0.4469], ["O", 0.9495, 0.045, 0.2048], ["Si", 0.9487, 0.2247, 0.6216], ["Si", 0.8728, 0.9446, 0.168], ["O", 0.2063, 0.094, 0.776], ["Si", 0.9992, 0.9952, 0.5936], ["Ba", 0.9291, 0.8416, 0.8628], ["Ba", 0.9977, 0.6953, 0.1681], ["Ba", 0.9535, 0.7911, 0.4436], ["Ba", 0.3882, 0.5391, 0.7624], ["O", 0.9855, 0.7253, 0.6759], ["O", 0.9145, 0.3173, 0.3271], ["O", 0.3841, 0.2966, 0.7846], ["O", 0.316, 0.4873, 0.9504], ["N", 0.5302, 0.3026, 0.9599], ["Ba", 0.7035, 0.9895, 0.6674], ["Ba", 0.1149, 0.0776, 0.3676], ["O", 0.4005, 0.1253, 0.0119], ["O", 0.4032, 0.0508, 0.5872], ["Si", 0.5114, 0.2962, 0.8267], ["O", 0.8257, 0.2087, 0.9318], ["O", 0.1774, 0.608, 0.068], ["Si", 0.8834, 0.6477, 0.6539], ["O", 0.4989, 0.0311, 0.3968], ["O", 0.8562, 0.4437, 0.0554], ["Ba", 0.4233, 0.0077, 0.2082], ["O", 0.8028, 0.6099, 0.1905], ["Ba", 0.4322, 0.8608, 0.4938], ["Ba", 0.6506, 0.0717, 0.9513], ["O", 0.2421, 0.8846, 0.1591], ["O", 0.6918, 0.7952, 0.4943], ["O", 0.4912, 0.5976, 0.2809], ["N", 0.573, 0.8142, 0.6736], ["Si", 0.478, 0.2233, 0.0528], ["Ba", 0.9998, 0.451, 0.4756], ["O", 0.5685, 0.1739, 0.1358], ["O", 0.7525, 0.9878, 0.1323], ["O", 0.678, 0.4315, 0.1743], ["O", 0.2034, 0.6326, 0.853], ["Ba", 0.1065, 0.0256, 0.0726], ["Si", 0.8911, 0.1291, 0.8522], ["O", 0.5699, 0.1872, 0.7784], ["O", 0.5601, 0.4066, 0.77], ["O", 0.8214, 0.0175, 0.8401], ["Si", 0.4688, 0.7199, 0.2419], ["Ba", 0.6764, 0.7757, 0.103], ["O", 0.5489, 0.8952, 0.8769], ["Ba", 0.6515, 0.3058, 0.6136], ["Ba", 0.7043, 0.9792, 0.3709], ["O", 0.8749, 0.1872, 0.725], ["O", 0.8609, 0.2559, 0.5264], ["O", 0.7445, 0.189, 0.3459], ["Ba", 0.3021, 0.7825, 0.9807], ["O", 0.8749, 0.5463, 0.7356], ["O", 0.317, 0.3624, 0.306], ["N", 0.3036, 0.1639, 0.2783], ["O", 0.0267, 0.3216, 0.652], ["O", 0.8562, 0.8572, 0.2663], ["O", 0.1361, 0.7655, 0.3062], ["O", 0.9294, 0.8768, 0.069], ["Ba", 0.2394, 0.2811, 0.9308], ["Si", 0.2958, 0.2749, 0.202], ["Ba", 0.4972, 0.5043, 0.0642], ["Si", 0.8127, 0.2845, 0.401], ["O", 0.6186, 0.6111, 0.5899], ["O", 0.6904, 0.5799, 0.0175], ["O", 0.0268, 0.9752, 0.7207], ["Si", 0.1964, 0.5457, 0.9527], ["N", 0.0217, 0.1201, 0.8868], ["O", 0.0219, 0.1255, 0.5735], ["O", 0.0868, 0.9305, 0.5247], ["O", 0.6034, 0.1251, 0.545], ["O", 0.5082, 0.6808, 0.8476], ["Ba", 0.4036, 0.0414, 0.7974], ["Ba", 0.6807, 0.5668, 0.8106], ["Ba", 0.2496, 0.2273, 0.6349], ["Si", 0.7591, 0.5138, 0.1104], ["O", 0.881, 0.6128, 0.5275], ["O", 0.268, 0.9315, 0.3652], ["O", 0.3489, 0.7541, 0.2948], ["O", 0.4621, 0.7231, 0.1116], ["N", 0.136, 0.9158, 0.892], ["O", 0.4015, 0.3067, 0.1283], ["Ba", 0.2526, 0.5656, 0.2693], ["Ba", 0.1738, 0.8022, 0.7107], ["O", 0.0628, 0.534, 0.3059], ["O", 0.1076, 0.4495, 0.9399], ["Ba", 0.6908, 0.594, 0.3861], ["Si", 0.2406, 0.8376, 0.2817], ["Si", 0.1033, 0.0289, 0.8232], ["Si", 0.659, 0.7343, 0.6059], ["Si", 0.4799, 0.1134, 0.4998], ["Si", 0.3138, 0.249, 0.3887], ["O", 0.5565, 0.8087, 0.2808], ["O", 0.7743, 0.7247, 0.6822]]}, "structure_after_r2scan": {"lattice_angstrom": [[12.272, 0.118, -0.462], [0.118, 12.112, -0.204], [-0.462, -0.204, 12.607]], "sites_fractional": [["O", 0.7123, 0.3811, 0.4349], ["Ba", 0.0376, 0.3787, 0.2174], ["Ba", 0.55, 0.2919, 0.3231], ["Si", 0.5095, 0.804, 0.8131], ["Ba", 0.7877, 0.2248, 0.1541], ["Ba", 0.9214, 0.4056, 0.8796], ["O", 0.8581, 0.9692, 0.5482], ["O", 0.1801, 0.2879, 0.0918], ["O", 0.3937, 0.828, 0.7394], ["N", 0.3858, 0.2303, 0.4497], ["O", 0.1607, 0.2489, 0.4175], ["O", 0.9558, 0.0585, 0.1709], ["Si", 0.9537, 0.2261, 0.6335], ["Si", 0.8797, 0.9479, 0.1614], ["O", 0.1995, 0.082, 0.7547], ["Si", 0.983, 0.9849, 0.5884], ["Ba", 0.9209, 0.8407, 0.8515], ["Ba", 0.9987, 0.6865, 0.144], ["Ba", 0.9895, 0.7413, 0.4202], ["Ba", 0.381, 0.5351, 0.7616], ["O", 0.0064, 0.6752, 0.6582], ["O", 0.9035, 0.327, 0.3461], ["O", 0.387, 0.2931, 0.7674], ["O", 0.3184, 0.4824, 0.9441], ["N", 0.5166, 0.269, 0.9574], ["Ba", 0.6882, 0.0278, 0.6577], ["Ba", 0.0793, 0.0483, 0.3587], ["O", 0.3678, 0.1172, 0.0206], ["O", 0.4273, 0.063, 0.5945], ["Si", 0.5133, 0.2913, 0.8259], ["O", 0.8353, 0.2173, 0.939], ["O", 0.1863, 0.6188, 0.0567], ["Si", 0.8844, 0.6259, 0.6388], ["O", 0.5084, 0.0362, 0.407], ["O", 0.8921, 0.4681, 0.0884], ["Ba", 0.4288, 0.0027, 0.2158], ["O", 0.8, 0.6277, 0.2078], ["Ba", 0.4332, 0.8652, 0.5071], ["Ba", 0.6577, 0.071, 0.9516], ["O", 0.2484, 0.8893, 0.1611], ["O", 0.6506, 0.8346, 0.5329], ["O", 0.4883, 0.5835, 0.2833], ["N", 0.6231, 0.8158, 0.7462], ["Si", 0.4619, 0.2077, 0.055], ["Ba", 0.0218, 0.4428, 0.4967], ["O", 0.5574, 0.1581, 0.1395], ["O", 0.7503, 0.9868, 0.146], ["O", 0.6976, 0.4303, 0.1714], ["O", 0.2168, 0.6427, 0.8485], ["Ba", 0.1322, 0.0508, 0.0659], ["Si", 0.894, 0.1379, 0.8528], ["O", 0.5874, 0.1916, 0.7743], ["O", 0.5626, 0.415, 0.8043], ["O", 0.8209, 0.0263, 0.8345], ["Si", 0.4807, 0.7103, 0.2453], ["Ba", 0.6672, 0.7804, 0.0907], ["O", 0.5166, 0.8951, 0.9151], ["Ba", 0.679, 0.3457, 0.6371], ["Ba", 0.7186, 0.9628, 0.3739], ["O", 0.8723, 0.2011, 0.7288], ["O", 0.8642, 0.2715, 0.5393], ["O", 0.7509, 0.1806, 0.3544], ["Ba", 0.3124, 0.7926, 0.9811], ["O", 0.8559, 0.5237, 0.7134], ["O", 0.2796, 0.3565, 0.2859], ["N", 0.2738, 0.1546, 0.2488], ["O", 0.0467, 0.3129, 0.6675], ["O", 0.9034, 0.881, 0.2729], ["O", 0.1503, 0.7581, 0.2899], ["O", 0.9033, 0.862, 0.0604], ["Ba", 0.2204, 0.2859, 0.8956], ["Si", 0.2812, 0.2692, 0.1767], ["Ba", 0.5115, 0.4894, 0.0499], ["Si", 0.8062, 0.2874, 0.4145], ["O", 0.6117, 0.6313, 0.6035], ["O", 0.7109, 0.5763, 0.018], ["O", 0.0139, 0.9632, 0.7151], ["Si", 0.2024, 0.5539, 0.9426], ["N", 0.0296, 0.1257, 0.877], ["O", 0.0127, 0.118, 0.5777], ["O", 0.0688, 0.9139, 0.5224], ["O", 0.5914, 0.1903, 0.5334], ["O", 0.4981, 0.6802, 0.8636], ["Ba", 0.3984, 0.0459, 0.8043], ["Ba", 0.6823, 0.5937, 0.8158], ["Ba", 0.2444, 0.2092, 0.6104], ["Si", 0.776, 0.5219, 0.1246], ["O", 0.8675, 0.5942, 0.5119], ["O", 0.2643, 0.9331, 0.3722], ["O", 0.3677, 0.7638, 0.2975], ["O", 0.4658, 0.7118, 0.1169], ["N", 0.1432, 0.9147, 0.8853], ["O", 0.3983, 0.3047, 0.1308], ["Ba", 0.2619, 0.5695, 0.2541], ["Ba", 0.1753, 0.7947, 0.7073], ["O", 0.0752, 0.5429, 0.3334], ["O", 0.1052, 0.4675, 0.9126], ["Ba", 0.6896, 0.5919, 0.3862], ["Si", 0.2498, 0.8401, 0.2791], ["Si", 0.1019, 0.0246, 0.8137], ["Si", 0.664, 0.7523, 0.6324], ["Si", 0.4758, 0.1311, 0.4978], ["Si", 0.2769, 0.2391, 0.3627], ["O", 0.5824, 0.7888, 0.2851], ["O", 0.7985, 0.7285, 0.6707]]}, "run_times": ["r²SCAN and HSE06 on the channel's crystal in our DFT code (8 atoms): 64 s on 16 vCPUs (AMD EPYC).", "melt, quench and vibrations of the glass with PET-MAD, 6 runs (105 atoms): 956 to 3,351 s each on 4 vCPUs (AMD EPYC, Intel Xeon).", "r²SCAN relaxation of the glass in our DFT code, 6 runs (105 atoms): 312 to 780 s each on 16 vCPUs (Intel Xeon).", "levels of the glass in our DFT code, once with HSE06 and twice with dielectric-dependent PBE0, 6 runs (105 atoms): 253 to 724 s each on 16 vCPUs (AMD EPYC, Intel Xeon).", "melt and quench of the insulator on the channel with PET-MAD, 10 runs (251 atoms): 572 to 1,779 s each on 16 vCPUs (AMD EPYC, Intel Xeon).", "r²SCAN relaxation of the stack in our DFT code, 10 runs (251 atoms): 363 to 861 s each on 16 vCPUs (AMD EPYC, Intel Xeon)."]}